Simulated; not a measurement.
{"formula": "Rb2KHgF5", "space_group": "Immm", "property": "spin–orbit splittings at the band edges", "method": {"name": "r²SCAN with spin–orbit coupling", "program": "dft", "known_error": "In our tests on 11 semiconductors with no atom heavier than tellurium, r²SCAN's split-off energies were typically 5% under the measured ones (in Carrier and Wei, arXiv:cond-mat/0403409), while its gaps are usually too narrow, and its spin splittings have had only one test against measurement (Sakano et al., arXiv:1205.3005)."}, "notes": ["The bands, and so the gap, were made self-consistent with spin–orbit coupling, with no atom moved.", "The crystal has an inversion, which with time reversal keeps every level twofold, so no band's spins are split.", "Coordinates of k are in the reciprocal axes of the conventional cell.", "The remaining notes are on the crystal's structure and ground state.", "The gap of a halide in r²SCAN is typically 25 to 35% too narrow, by our tests.", "With spin–orbit coupling a gap in r²SCAN is usually too narrow, so it needn't be nearer the real one than the gap without."], "structure": {"cell": {"a": 4.444, "b": 6.306, "c": 13.357}, "sites": [["Rb", "4i", 0, 0, 0.2907], ["K", "2b", 0, 0.5, 0.5], ["Hg", "2d", 0.5, 0, 0.5], ["F", "2c", 0.5, 0.5, 0], ["F", "8l", 0, 0.2495, 0.1257]], "relaxed_in": "r²SCAN", "starting_structure": "a calculated one from the Alexandria database"}, "values": {"r²SCAN_gap_without_the_coupling_eV": 2.87, "r²SCAN_gap_with_the_coupling_eV": 2.76, "valence_top_at": "near k = (0.5, 0.5, 0.17)", "conduction_bottom_at": "Γ", "valence_spin_splitting_meV": 0, "valence_spin_splitting_coefficient_α_eV_Å": 0, "conduction_spin_splitting_meV": 0, "conduction_spin_splitting_coefficient_α_eV_Å": 0}, "ground_state": {"method": "r²SCAN", "program": "dft", "energy_above_hull_meV_per_atom": 64, "magnetic_order": "none"}, "notes_on_the_results": {"notes": ["Without the coupling, neither edge is a threefold level that lies clear of the other bands, so no split-off energy is given."]}, "run_times": {"this_property": ["r²SCAN+SOC single point with band energies (9 atoms, 48 k-points, with a search for the band edges over many further k-points): 12 s on 16 vCPUs (Intel Xeon)."]}}